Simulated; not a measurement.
{"formula": "Rb5ClF4", "space_group": "C2/m", "property": "Bader charges", "method": {"name": "r²SCAN+rVV10, with Bader's analysis of the density", "program": "our DFT code", "known_error": "In our tests on over 100 crystals, our DFT code's and VASP's mean charges of an element differed by 0.01 e in the median, and by about 0.3 e at most, in perchlorates, where our DFT code's match a calculation with all the electrons."}, "notes": ["A Bader charge is not an oxidation state: in a salt it's usually smaller, and in an alloy it also counts how the atoms share the space.", "Our own script averages the atoms' charges, and gives any maximum of the density on a bond between two like atoms of a non-metal or metalloid to those atoms.", "The remaining notes are on the crystal's structure and ground state.", "The gap of a halide in r²SCAN+rVV10 is typically 25 to 35% too narrow, by our tests."], "values": {"mean_charges_e": {"Rb": 0.87, "Cl": -0.83, "F": -0.88}, "mean_basin_volumes_Å3": {"Rb": 26.4, "Cl": 34.7, "F": 18.7}}, "structure": {"cell": {"a": 13.457, "b": 4.077, "c": 10.074, "beta": 119.17}, "sites": [["Rb", "2a", 0, 0, 0], ["Rb", "4i", 0.2076, 0, 0.8233], ["Rb", "4i", 0.3836, 0, 0.6198], ["Cl", "2c", 0, 0, 0.5], ["F", "4i", 0.2033, 0, 0.2848], ["F", "4i", 0.4073, 0, 0.1004]], "relaxed_in": "r²SCAN+rVV10", "starting_structure": "a calculated one from the Alexandria database"}, "ground_state": {"method": "r²SCAN+rVV10", "program": "our DFT code", "energy_above_hull_meV_per_atom": 33, "magnetic_order": "none"}, "run_times": {"this_property": ["Our DFT code, r²SCAN+rVV10 single point with Bader charges (10 atoms, 144 k-points): 24 s on 4 vCPUs (Intel Xeon)."]}}